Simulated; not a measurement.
{"formula": "NaGdPo2", "space_group": "R-3m", "property": "Bader charges", "method": {"name": "r²SCAN+rVV10, with Bader's analysis of the density", "program": "our DFT code", "known_error": "In our tests on over 100 crystals, our DFT code's and VASP's mean charges of an element differed by 0.01 e in the median, and by about 0.3 e at most, in perchlorates, where our DFT code's match a calculation with all the electrons."}, "notes": ["A Bader charge is not an oxidation state: in a salt it's usually smaller, and in an alloy it also counts how the atoms share the space.", "Our own script averages the atoms' charges, and gives any maximum of the density on a bond between two like atoms of a non-metal or metalloid to those atoms.", "The values leave out spin–orbit coupling.", "The remaining notes are on the crystal's structure and ground state.", "Nearly all the compounds of Po from which the hull is built are copies of like elements' compounds, so a missing competing phase is likelier than usual.", "Without spin–orbit coupling, the gap in r²SCAN+rVV10 of a compound of Pb, Bi or Po can be far wider than the real one, as it is in PbTe and Bi₂Te₃.", "With spin–orbit coupling a gap in r²SCAN+rVV10 is usually too narrow, so it needn't be nearer the real one than the gap without.", "r²SCAN+rVV10 can choose the wrong magnetic order, or give one to a crystal that really has none."], "structure": {"cell": {"a": 4.53, "c": 22.839}, "sites": [["Na", "3a", 0, 0, 0], ["Gd", "3b", 0, 0, 0.5], ["Po", "6c", 0, 0, 0.2467]], "relaxed_in": "r²SCAN+rVV10", "starting_structure": "a guess, made by putting other elements into another crystal's structure, with its cell estimated from like compounds, by learned potentials and a fit to DFT's volumes"}, "values": {"mean_charges_e": {"Na": 0.85, "Gd": 1.7, "Po": -1.27}, "mean_basin_volumes_Å3": {"Na": 10.4, "Gd": 19.8, "Po": 52.6}}, "ground_state": {"method": "r²SCAN+rVV10", "program": "our DFT code", "energy_above_hull_meV_per_atom": 0, "magnetic_order": "antiferromagnetic"}, "run_times": {"this_property": ["Our DFT code, r²SCAN+rVV10 single point with Bader charges (8 atoms, 128 k-points, spin-polarised): 29 s on 16 vCPUs (Intel Xeon)."]}}